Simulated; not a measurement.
{"formula": "SrFe2Al3", "space_group": "Cmcm", "property": "Bader charges", "method": {"name": "r²SCAN, with Bader's analysis of the density", "program": "our DFT code", "known_error": "In our tests on over 100 crystals, our DFT code's and VASP's mean charges of an element differed by 0.01 e in the median, and by about 0.3 e at most, in perchlorates, where our DFT code's match a calculation with all the electrons."}, "notes": ["Sites are numbered by element in the order of the structure's list, and are given only where an element's atoms differ by 0.05 e or more.", "A Bader charge is not an oxidation state: in a salt it's usually smaller, and in an alloy it also counts how the atoms share the space.", "Our own script averages the atoms' charges, and gives any maximum of the density on a bond between two like atoms of a non-metal or metalloid to those atoms.", "Electrons between the atoms, as in an electride, count as an atom's unless the density has a maximum there.", "The remaining notes are on the crystal's structure and ground state.", "r²SCAN puts the magnetic metals Cr, Fe and Co too low in energy beside many of their compounds, so one that has been made can seem unstable, most of all where that element is among its competing phases.", "r²SCAN can give a metal moments that are too large, or that the real one lacks, and can choose the wrong order."], "values": {"mean_charges_e": {"Sr": 1.3, "Fe": -1.41, "Al": 0.51}, "charges_of_unlike_sites_e": {"Al1": 0.59, "Al2": 0.47}, "mean_basin_volumes_Å3": {"Sr": 20.1, "Fe": 21.8, "Al": 16.1}}, "structure": {"cell": {"a": 10.476, "b": 8.371, "c": 5.1}, "sites": [["Sr", "4c", 0, 0.1613, 0.25], ["Fe", "8e", 0.2946, 0, 0], ["Al", "4c", 0, 0.5556, 0.25], ["Al", "8g", 0.2046, 0.7658, 0.25]], "relaxed_in": "r²SCAN", "starting_structure": "a guess, made by putting other elements into a known structure and scaling its cell"}, "ground_state": {"method": "r²SCAN", "program": "our DFT code", "energy_above_hull_meV_per_atom": 53, "magnetic_order": "antiferromagnetic"}, "run_times": {"this_property": ["Our DFT code, r²SCAN single point with Bader charges (12 atoms, 432 k-points, spin-polarised): 1.8 min on 16 vCPUs (AMD EPYC)."]}}